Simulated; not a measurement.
{"formula": "LaZnSbO", "space_group": "R-3m", "property": "Mössbauer parameters", "of": {"nucleus": "121Sb"}, "method": {"name": "r²SCAN", "program": "dft", "known_error": "In our tests its isomer shifts missed 16 measured ones by 0.5 mm/s on average, and its quadrupole couplings missed 83 measured ones of various elements, three of them Sb's, by 10% in the median."}, "notes": ["The parameters are for atoms at rest. Velocities are for the γ ray of 37.13 keV. The coupling is eQVzz, for the ground level's tabulated quadrupole moment Q of −543 mb (Stone, IAEA, INDC(NDS)-0833, 2021).", "The isomer shift is against InSb, from the density at the nucleus by a straight line that is fitted to the measured shifts of 16 sites. In our tests that line put InSb itself at +0.47 mm/s, and not at zero. How well it ranks similar crystals hasn't been tested.", "Spin–orbit coupling is left out, which can move the gradients at and beside Sb. In our tests it moved some heavy elements' by next to nothing, and Bi's in Bi₂Se₃ by over half.", "The remaining notes are on the crystal's structure and ground state.", "With spin–orbit coupling a gap in r²SCAN is usually too narrow, so it needn't be nearer the real one than the gap without."], "caution": "The crystal's structure or ground state is in some doubt; see the notes after the results.", "structure": {"cell": {"a": 4.271, "c": 33.594}, "sites": [["La", "6c", 0, 0, 0.1233], ["Zn", "6c", 0, 0, 0.3051], ["Sb", "6c", 0, 0, 0.388], ["O", "6c", 0, 0, 0.1921]], "relaxed_in": "r²SCAN", "starting_structure": "a guess, made by putting other elements into a structure that a learned potential had relaxed, and scaling its cell"}, "values": {"sites": {"Sb": {"isomer_shift_mm_per_s": 1.47, "quadrupole_coupling_mm_per_s": -1.74, "Vzz_1e21_V_per_m2": 3.98, "asymmetry": 0, "Vzz_axis": "along c (towards a neighbouring Zn)"}}}, "ground_state": {"method": "r²SCAN", "program": "dft", "energy_above_hull_meV_per_atom": 79, "magnetic_order": "none"}, "notes_on_the_results": {"notes": ["By Löwdin's projections, Sb's valence shell holds 1.68 s and 4.44 p electrons, of which the p orbital along the axis of Vzz holds 1.47 electrons, and the two across it 1.49 each on average. These counts move charge from anions to cations, so they compare only between sites with like neighbours, and to about 0.03 electron. In our tests an imbalance of under 0.2 electron followed the gradient poorly. In a few test crystals an s electron was worth about −19 mm/s of shift, and a p electron +1.", "The remaining notes are on the crystal's structure and ground state.", "The crystal lies 79 meV per atom above another structure of this formula, one from the Materials Project in space group P4/nmm.", "In r²SCAN, a gap as narrow as this crystal's is often half the real one, or less."]}, "run_times": {"this_property": ["r²SCAN single point with electric field gradients (8 atoms, 338 k-points): 11 s on 4 vCPUs (AMD EPYC).", "r²SCAN single point (8 atoms, 338 k-points): 15 s on 4 vCPUs (AMD EPYC).", "Together these used 1.7 vCPU-minutes."]}}